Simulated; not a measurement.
{"material": "amorphous BaSiO₃ on SiGe", "family": "amorphous insulators on silicon, germanium and other cubic channels", "design": {"channel": "SiGe", "host": "Ba", "guest": "Si", "share": 0.5, "nitrogen": 0}, "what": "one periodic stack of amorphous BaSiO₃ and SiGe(001), with two interfaces", "formula": "Ba24Ge44O88Si68", "method": "A stack is periodic, with two abrupt interfaces on SiGe(001), and has no native oxide, interlayer, hydrogen or fixed charge. The insulator has just enough extra anions to take the electrons of the faces' cut bonds. The channel is an unstrained, ordered cell of eight atoms, and not a random alloy. The insulator was melted and quenched between the faces by the learned potential PET-MAD, with every mass set to 25 u, under restraints that keep the channel whole, its back bonds free of anions, the anions apart and the film unpolarised. Then r²SCAN relaxed it for up to about eight steps at one k-point, with the channel's inner planes held, and lined up the two sides by the potentials at their atoms. The insulator's edges are medians over 6 cells of the glass alone, which PET-MAD quenched and r²SCAN relaxed. They are from PBE0 with 1/ε∞ of exact exchange, in one snapshot of PET-MAD's zero-point and 300 K vibrations. The channel's edges are HSE06's at r²SCAN's lattice, with the valence edge raised as spin–orbit coupling raises r²SCAN's. The code is our DFT code, but for the channel's lattice and spin–orbit shift and the glass's ε∞, which are VASP's.", "check_against_measurements": {"summary": "This method failed its check, against internal photoemission from one group on 12 channels and photoemission from seven groups on silicon. Between channels, a change in the insulator's conduction edge over the channel's valence edge was 0.68 eV off (root mean square), where 0.5 was allowed and predicting no change gives 0.70. A change of insulator was 0.69 eV off for electrons, against 0.64, and 0.87 for holes, against 0.92. Without silica, both were about twice as far off as predicting no change. Against internal photoemission, the conduction edges of insulators other than silica lay 0.5 eV too low on silicon, on average, and 0.5 eV too high on germanium. Barriers for holes were 0.7 eV too high on average, and Al₂O₃'s and HfO₂'s on silicon 0.9 to 2.3 eV too high. Nine of the alloy channels weren't compared, SiGe among them. The channel's gap, which the barrier for electrons subtracts, is unchecked, as are the density, the permittivity and the bonds.", "properties": {}}, "caveats": ["The potential feels no long-range field, and it sets where the ions near the interface end up, and so the interface's dipole. Melting eight pairs again in r²SCAN moved their mean barriers by up to 0.7 eV, and the standard errors leave that out.", "A stack has a gap if r²SCAN gives it over 0.3 eV at its one k-point. The others are averaged in, and the mean is unsound if they are the majority.", "By our own rule, a cell is partly crystallised if its cations' strongest Bragg peak is over half a perfect crystal's. Glassy ones have 0.15 to 0.4 of it, and some lie between.", "The hybrid's gaps of these glasses can miss those of real films by about 2 eV either way. Silica's is 9.9 eV against a measured 8.9 (Afanas'ev and Stesmans, 2000)."], "this_stack": {"electron_barrier_ev": 2.211, "hole_barrier_ev": 3.813, "r2scan_gap_at_one_k_point_ev": 1.207}, "mean_of_all_stacks": {"electron_barrier_ev": 2.45, "hole_barrier_ev": 3.574, "percent_with_a_gap": 60.0}, "partly_crystallised": false, "strongest_bragg_peak_of_the_cations": 0.155, "mean_atom_of_the_channel_faces": {"bonds_to_insulator_anions": 2.0, "bonds_to_insulator_cations": 0.0, "bonds_along_the_face": 0.0, "share_with_under_four_bonds": 0.0}, "largest_force_left_ev_angstrom": 0.174, "quench_ps": 13.8, "structure_from_learned_potential": {"lattice_angstrom": [[11.106, 0.0, 0.0], [0.0, 11.106, 0.0], [0.0, 0.0, 36.317]], "sites_fractional": [["Si", 0.9796, 0.9596, 0.3806], ["Ge", 0.277, 0.2787, 0.3853], ["Si", 0.9754, 0.4786, 0.3821], ["Ge", 0.2764, 0.7907, 0.3813], ["Si", 0.4995, 0.9848, 0.3815], ["Ge", 0.7626, 0.2783, 0.3777], ["Si", 0.5057, 0.4834, 0.3882], ["Ge", 0.7532, 0.7717, 0.3709], ["Si", 0.1264, 0.3807, 0.3466], ["Ge", 0.3886, 0.1328, 0.3469], ["Si", 0.1261, 0.8787, 0.3409], ["Ge", 0.3904, 0.6266, 0.3499], ["Si", 0.6226, 0.3869, 0.3414], ["Ge", 0.8873, 0.1252, 0.3473], ["Si", 0.6161, 0.8861, 0.337], ["Ge", 0.8809, 0.6207, 0.3423], ["Si", 0.0088, 0.2515, 0.3076], ["Ge", 0.2532, 0.0113, 0.3066], ["Si", 0.006, 0.7481, 0.3051], ["Ge", 0.2513, 0.508, 0.3087], ["Si", 0.5056, 0.2522, 0.3058], ["Ge", 0.7538, 0.011, 0.3053], ["Si", 0.5001, 0.7468, 0.3053], ["Ge", 0.7487, 0.5059, 0.3039], ["Si", 0.1223, 0.125, 0.2676], ["Ge", 0.3778, 0.375, 0.2676], ["Si", 0.1223, 0.625, 0.2676], ["Ge", 0.3778, 0.875, 0.2676], ["Si", 0.6223, 0.125, 0.2676], ["Ge", 0.8778, 0.375, 0.2676], ["Si", 0.6223, 0.625, 0.2676], ["Ge", 0.8778, 0.875, 0.2676], ["Si", 0.0027, 0.0, 0.2294], ["Ge", 0.2472, 0.25, 0.2294], ["Si", 0.0027, 0.5, 0.2294], ["Ge", 0.2472, 0.75, 0.2294], ["Si", 0.5027, 0.0, 0.2294], ["Ge", 0.7472, 0.25, 0.2294], ["Si", 0.5027, 0.5, 0.2294], ["Ge", 0.7472, 0.75, 0.2294], ["Si", 0.1223, 0.375, 0.1911], ["Ge", 0.3778, 0.125, 0.1911], ["Si", 0.1223, 0.875, 0.1911], ["Ge", 0.3778, 0.625, 0.1911], ["Si", 0.6223, 0.375, 0.1911], ["Ge", 0.8778, 0.125, 0.1911], ["Si", 0.6223, 0.875, 0.1911], ["Ge", 0.8778, 0.625, 0.1911], ["Si", 0.0027, 0.25, 0.1529], ["Ge", 0.2472, 0.0, 0.1529], ["Si", 0.0027, 0.75, 0.1529], ["Ge", 0.2472, 0.5, 0.1529], ["Si", 0.5027, 0.25, 0.1529], ["Ge", 0.7472, 0.0, 0.1529], ["Si", 0.5027, 0.75, 0.1529], ["Ge", 0.7472, 0.5, 0.1529], ["Si", 0.1223, 0.125, 0.1147], ["Ge", 0.3778, 0.375, 0.1147], ["Si", 0.1223, 0.625, 0.1147], ["Ge", 0.3778, 0.875, 0.1147], ["Si", 0.6223, 0.125, 0.1147], ["Ge", 0.8778, 0.375, 0.1147], ["Si", 0.6223, 0.625, 0.1147], ["Ge", 0.8778, 0.875, 0.1147], ["Si", 0.0055, 0.0012, 0.0763], ["Ge", 0.2478, 0.2459, 0.0748], ["Si", 0.006, 0.4975, 0.0754], ["Ge", 0.2502, 0.7453, 0.0762], ["Si", 0.5071, 0.001, 0.0758], ["Ge", 0.7497, 0.2435, 0.0748], ["Si", 0.5074, 0.4976, 0.0765], ["Ge", 0.7505, 0.7432, 0.0762], ["Si", 0.1152, 0.3646, 0.0356], ["Ge", 0.3867, 0.1278, 0.0365], ["Si", 0.1263, 0.8745, 0.0393], ["Ge", 0.3877, 0.6246, 0.0385], ["Si", 0.6193, 0.3679, 0.0374], ["Ge", 0.8871, 0.1224, 0.0358], ["Si", 0.6276, 0.8698, 0.0391], ["Ge", 0.882, 0.6203, 0.0368], ["Si", 0.982, 0.2598, 0.9926], ["Ge", 0.2718, 0.9823, 0.001], ["Si", 0.9882, 0.7691, 0.0022], ["Ge", 0.2664, 0.4804, 0.0038], ["Si", 0.4804, 0.2711, 0.9952], ["Ge", 0.7715, 0.9746, 0.0003], ["Si", 0.4918, 0.7674, 0.0001], ["Ge", 0.7667, 0.4726, 0.0], ["Ba", 0.8244, 0.6266, 0.9053], ["Si", 0.6422, 0.1398, 0.4419], ["O", 0.2122, 0.7318, 0.9142], ["O", 0.7902, 0.3766, 0.5863], ["O", 0.9317, 0.9771, 0.5288], ["O", 0.3878, 0.8683, 0.9918], ["Ba", 0.6687, 0.9678, 0.6155], ["Ba", 0.5137, 0.943, 0.8249], ["O", 0.6506, 0.6097, 0.6817], ["Ba", 0.1214, 0.3758, 0.7563], ["Ba", 0.4918, 0.9751, 0.9317], ["O", 0.8491, 0.3409, 0.862], ["Si", 0.6745, 0.6383, 0.4417], ["Ba", 0.7136, 0.0934, 0.5251], ["O", 0.5418, 0.1663, 0.4732], ["O", 0.0539, 0.1566, 0.7347], ["O", 0.1768, 0.5696, 0.5356], ["O", 0.2992, 0.7653, 0.5322], ["O", 0.3465, 0.8771, 0.8729], ["Si", 0.7355, 0.4141, 0.8448], ["O", 0.4165, 0.6975, 0.7612], ["O", 0.9683, 0.514, 0.6492], ["Si", 0.2809, 0.6584, 0.7455], ["Si", 0.1057, 0.8571, 0.4476], ["Ba", 0.0191, 0.054, 0.599], ["O", 0.925, 0.211, 0.551], ["O", 0.0492, 0.5521, 0.912], ["O", 0.6354, 0.6538, 0.5518], ["Ba", 0.4983, 0.5124, 0.9344], ["O", 0.5823, 0.0303, 0.4151], ["Si", 0.3129, 0.7404, 0.8807], ["Si", 0.2847, 0.2545, 0.8222], ["O", 0.8281, 0.1934, 0.7114], ["Si", 0.7029, 0.198, 0.6853], ["Si", 0.9732, 0.1727, 0.6982], ["O", 0.8647, 0.8744, 0.3864], ["O", 0.0563, 0.8131, 0.824], ["O", 0.3027, 0.3328, 0.8597], ["O", 0.1637, 0.9352, 0.4792], ["Ba", 0.0446, 0.968, 0.9272], ["O", 0.8198, 0.8829, 0.8342], ["Si", 0.6752, 0.3079, 0.6083], ["O", 0.029, 0.5761, 0.8223], ["O", 0.7733, 0.1087, 0.4577], ["O", 0.2785, 0.7814, 0.718], ["O", 0.5753, 0.4101, 0.6155], ["Ba", 0.7843, 0.6176, 0.6047], ["Ba", 0.8542, 0.1594, 0.8092], ["O", 0.3594, 0.1283, 0.8168], ["O", 0.8578, 0.8457, 0.9034], ["Si", 0.9593, 0.6163, 0.4531], ["O", 0.4252, 0.6514, 0.8844], ["Ba", 0.7549, 0.2291, 0.9248], ["O", 0.6699, 0.3464, 0.8108], ["Si", 0.926, 0.3332, 0.5739], ["O", 0.2333, 0.5446, 0.9591], ["Ba", 0.397, 0.8816, 0.4835], ["O", 0.8688, 0.8526, 0.5871], ["O", 0.4211, 0.9438, 0.7537], ["Si", 0.1798, 0.7113, 0.5514], ["O", 0.656, 0.2548, 0.4133], ["O", 0.885, 0.0678, 0.8777], ["O", 0.3944, 0.8943, 0.3971], ["O", 0.1913, 0.4176, 0.6481], ["O", 0.3971, 0.3933, 0.402], ["Si", 0.4179, 0.8204, 0.7325], ["O", 0.0458, 0.965, 0.4205], ["O", 0.5458, 0.7261, 0.9618], ["O", 0.7158, 0.029, 0.9594], ["O", 0.9804, 0.4492, 0.5524], ["Ba", 0.5302, 0.2165, 0.7689], ["O", 0.7185, 0.5067, 0.9559], ["O", 0.4193, 0.6307, 0.6575], ["O", 0.1462, 0.3528, 0.5048], ["Ba", 0.4488, 0.5003, 0.8309], ["O", 0.6602, 0.0626, 0.6786], ["Si", 0.8018, 0.9462, 0.8767], ["O", 0.2651, 0.5371, 0.7236], ["O", 0.9094, 0.4859, 0.7655], ["O", 0.3306, 0.3444, 0.7881], ["Ba", 0.8005, 0.4608, 0.7039], ["O", 0.2407, 0.6744, 0.8446], ["Ba", 0.1741, 0.6525, 0.6588], ["Si", 0.0491, 0.3918, 0.6471], ["Ba", 0.3621, 0.3271, 0.4748], ["Ba", 0.0852, 0.3378, 0.8871], ["O", 0.0099, 0.3079, 0.6109], ["Ba", 0.4253, 0.4095, 0.6723], ["Si", 0.1265, 0.6851, 0.8185], ["O", 0.2304, 0.2307, 0.428], ["O", 0.9785, 0.0753, 0.666], ["Si", 0.898, 0.5757, 0.7993], ["O", 0.879, 0.7167, 0.7856], ["O", 0.6095, 0.2895, 0.7049], ["O", 0.2042, 0.7089, 0.5952], ["O", 0.5827, 0.5314, 0.4246], ["O", 0.9997, 0.7568, 0.4553], ["O", 0.8954, 0.8699, 0.9856], ["O", 0.0553, 0.7132, 0.9657], ["Ba", 0.1789, 0.0153, 0.7771], ["O", 0.0015, 0.5387, 0.4875], ["O", 0.6666, 0.743, 0.411], ["Si", 0.0809, 0.4715, 0.5197], ["O", 0.6227, 0.6889, 0.4803], ["O", 0.3757, 0.3735, 0.9857], ["O", 0.0253, 0.5568, 0.4166], ["O", 0.211, 0.7782, 0.4259], ["O", 0.5194, 0.8028, 0.7007], ["O", 0.7932, 0.5468, 0.8291], ["Si", 0.9173, 0.8423, 0.5442], ["Si", 0.9221, 0.8444, 0.8052], ["O", 0.6386, 0.1857, 0.5876], ["O", 0.5367, 0.2305, 0.9569], ["Si", 0.6708, 0.7497, 0.5209], ["O", 0.8779, 0.3785, 0.3956], ["O", 0.7454, 0.2679, 0.6473], ["O", 0.2479, 0.0228, 0.9558], ["O", 0.6599, 0.9792, 0.8789], ["O", 0.0173, 0.2077, 0.9529], ["O", 0.0475, 0.7714, 0.543], ["O", 0.9447, 0.9464, 0.7754], ["O", 0.8145, 0.5983, 0.446], ["O", 0.8191, 0.7618, 0.5202], ["O", 0.8726, 0.3556, 0.9847], ["Si", 0.1365, 0.63, 0.9373], ["Ba", 0.4368, 0.6289, 0.5831], ["O", 0.1761, 0.6769, 0.7762], ["Si", 0.5457, 0.6981, 0.6674], ["O", 0.0083, 0.3124, 0.684], ["Ba", 0.0191, 0.1352, 0.4815], ["O", 0.59, 0.7637, 0.6298], ["O", 0.1396, 0.2262, 0.8155], ["Ba", 0.7427, 0.9317, 0.7327], ["O", 0.6049, 0.8789, 0.5245], ["O", 0.6727, 0.0528, 0.7818], ["O", 0.6398, 0.4571, 0.8758]]}, "structure_after_r2scan": {"lattice_angstrom": [[11.106, 0.0, 0.0], [0.0, 11.106, 0.0], [0.0, 0.0, 36.317]], "sites_fractional": [["Si", 0.9762, 0.9562, 0.3804], ["Ge", 0.2718, 0.2775, 0.385], ["Si", 0.9714, 0.4773, 0.3821], ["Ge", 0.2736, 0.7897, 0.3811], ["Si", 0.4959, 0.9836, 0.3809], ["Ge", 0.7605, 0.2784, 0.3777], ["Si", 0.5013, 0.4805, 0.3877], ["Ge", 0.7511, 0.772, 0.3714], ["Si", 0.1239, 0.3808, 0.3467], ["Ge", 0.3856, 0.133, 0.3472], ["Si", 0.1235, 0.8767, 0.3409], ["Ge", 0.3886, 0.6274, 0.3505], ["Si", 0.6214, 0.3848, 0.3414], ["Ge", 0.8847, 0.1244, 0.3484], ["Si", 0.6158, 0.885, 0.3372], ["Ge", 0.8765, 0.6203, 0.3429], ["Si", 0.0065, 0.2501, 0.3077], ["Ge", 0.2521, 0.0092, 0.3064], ["Si", 0.0036, 0.7461, 0.305], ["Ge", 0.2512, 0.5069, 0.3085], ["Si", 0.504, 0.2512, 0.3056], ["Ge", 0.7536, 0.0099, 0.3052], ["Si", 0.4995, 0.7465, 0.3052], ["Ge", 0.7468, 0.5042, 0.3036], ["Si", 0.1223, 0.125, 0.2676], ["Ge", 0.3778, 0.375, 0.2676], ["Si", 0.1223, 0.625, 0.2676], ["Ge", 0.3778, 0.875, 0.2676], ["Si", 0.6223, 0.125, 0.2676], ["Ge", 0.8778, 0.375, 0.2676], ["Si", 0.6223, 0.625, 0.2676], ["Ge", 0.8778, 0.875, 0.2676], ["Si", 0.0027, 0.0, 0.2294], ["Ge", 0.2472, 0.25, 0.2294], ["Si", 0.0027, 0.5, 0.2294], ["Ge", 0.2472, 0.75, 0.2294], ["Si", 0.5027, 0.0, 0.2294], ["Ge", 0.7472, 0.25, 0.2294], ["Si", 0.5027, 0.5, 0.2294], ["Ge", 0.7472, 0.75, 0.2294], ["Si", 0.1223, 0.375, 0.1911], ["Ge", 0.3778, 0.125, 0.1911], ["Si", 0.1223, 0.875, 0.1911], ["Ge", 0.3778, 0.625, 0.1911], ["Si", 0.6223, 0.375, 0.1911], ["Ge", 0.8778, 0.125, 0.1911], ["Si", 0.6223, 0.875, 0.1911], ["Ge", 0.8778, 0.625, 0.1911], ["Si", 0.0027, 0.25, 0.1529], ["Ge", 0.2472, 0.0, 0.1529], ["Si", 0.0027, 0.75, 0.1529], ["Ge", 0.2472, 0.5, 0.1529], ["Si", 0.5027, 0.25, 0.1529], ["Ge", 0.7472, 0.0, 0.1529], ["Si", 0.5027, 0.75, 0.1529], ["Ge", 0.7472, 0.5, 0.1529], ["Si", 0.1223, 0.125, 0.1147], ["Ge", 0.3778, 0.375, 0.1147], ["Si", 0.1223, 0.625, 0.1147], ["Ge", 0.3778, 0.875, 0.1147], ["Si", 0.6223, 0.125, 0.1147], ["Ge", 0.8778, 0.375, 0.1147], ["Si", 0.6223, 0.625, 0.1147], ["Ge", 0.8778, 0.875, 0.1147], ["Si", 0.0045, 0.9999, 0.0768], ["Ge", 0.2465, 0.2469, 0.0755], ["Si", 0.0046, 0.4973, 0.076], ["Ge", 0.249, 0.7465, 0.0768], ["Si", 0.5051, 0.0012, 0.0763], ["Ge", 0.7484, 0.2448, 0.0756], ["Si", 0.5058, 0.4983, 0.0771], ["Ge", 0.7493, 0.7442, 0.077], ["Si", 0.1117, 0.3629, 0.0362], ["Ge", 0.3808, 0.1254, 0.0371], ["Si", 0.122, 0.8713, 0.0395], ["Ge", 0.3841, 0.6239, 0.0393], ["Si", 0.6161, 0.3675, 0.0384], ["Ge", 0.8818, 0.1194, 0.0371], ["Si", 0.6232, 0.8679, 0.04], ["Ge", 0.8778, 0.6184, 0.038], ["Si", 0.9749, 0.2577, 0.9948], ["Ge", 0.2641, 0.9811, 0.0014], ["Si", 0.9821, 0.765, 0.0033], ["Ge", 0.2617, 0.4799, 0.006], ["Si", 0.4759, 0.2703, 0.9976], ["Ge", 0.7652, 0.9725, 0.0015], ["Si", 0.4859, 0.768, 0.0013], ["Ge", 0.7626, 0.4724, 0.0015], ["Ba", 0.8219, 0.6187, 0.9047], ["Si", 0.638, 0.1394, 0.4407], ["O", 0.1973, 0.7258, 0.9141], ["O", 0.7767, 0.3697, 0.5831], ["O", 0.9283, 0.972, 0.5235], ["O", 0.3829, 0.8697, 0.9939], ["Ba", 0.6435, 0.9402, 0.6093], ["Ba", 0.5001, 0.9385, 0.8234], ["O", 0.5948, 0.5669, 0.6913], ["Ba", 0.1047, 0.3704, 0.7535], ["Ba", 0.4861, 0.9671, 0.9319], ["O", 0.8375, 0.3339, 0.8618], ["Si", 0.6695, 0.6371, 0.4409], ["Ba", 0.7135, 0.0906, 0.5229], ["O", 0.5404, 0.1659, 0.473], ["O", 0.0399, 0.1527, 0.7312], ["O", 0.1701, 0.5633, 0.5362], ["O", 0.2932, 0.7587, 0.5297], ["O", 0.3598, 0.8524, 0.8758], ["Si", 0.7226, 0.4065, 0.8452], ["O", 0.4032, 0.7007, 0.7608], ["O", 0.955, 0.513, 0.6476], ["Si", 0.2681, 0.6616, 0.7449], ["Si", 0.1046, 0.8557, 0.4474], ["Ba", 0.0098, 0.0506, 0.5949], ["O", 0.9177, 0.2072, 0.5487], ["O", 0.0431, 0.5379, 0.9145], ["O", 0.6228, 0.657, 0.552], ["Ba", 0.4969, 0.5114, 0.9383], ["O", 0.5767, 0.0287, 0.4153], ["Si", 0.3012, 0.7231, 0.8813], ["Si", 0.2597, 0.2348, 0.8191], ["O", 0.8145, 0.1814, 0.7065], ["Si", 0.6895, 0.1861, 0.6802], ["Si", 0.9613, 0.1675, 0.6943], ["O", 0.8629, 0.8709, 0.3891], ["O", 0.0376, 0.8126, 0.8231], ["O", 0.2799, 0.3065, 0.8578], ["O", 0.1633, 0.9347, 0.4789], ["Ba", 0.0283, 0.9646, 0.93], ["O", 0.809, 0.892, 0.8331], ["Si", 0.6614, 0.2999, 0.6048], ["O", 0.0162, 0.5758, 0.8199], ["O", 0.7703, 0.1087, 0.4557], ["O", 0.2684, 0.7821, 0.7162], ["O", 0.5547, 0.3964, 0.6105], ["Ba", 0.8038, 0.6159, 0.5947], ["Ba", 0.8426, 0.1509, 0.8098], ["O", 0.3346, 0.1092, 0.8134], ["O", 0.8404, 0.8404, 0.9026], ["Si", 0.9552, 0.6164, 0.4528], ["O", 0.3942, 0.6144, 0.886], ["Ba", 0.7454, 0.2262, 0.9263], ["O", 0.6518, 0.3365, 0.8125], ["Si", 0.9147, 0.3286, 0.5718], ["O", 0.2284, 0.5466, 0.9616], ["Ba", 0.3938, 0.8754, 0.4798], ["O", 0.8622, 0.8579, 0.5832], ["O", 0.4172, 0.9444, 0.7497], ["Si", 0.1741, 0.7078, 0.5496], ["O", 0.6505, 0.2554, 0.4128], ["O", 0.8755, 0.0653, 0.8799], ["O", 0.3912, 0.8936, 0.3973], ["O", 0.1775, 0.4168, 0.6477], ["O", 0.3925, 0.3917, 0.4024], ["Si", 0.4094, 0.8182, 0.7304], ["O", 0.0461, 0.9631, 0.4201], ["O", 0.5377, 0.7288, 0.9624], ["O", 0.7133, 0.0252, 0.96], ["O", 0.9692, 0.4471, 0.5513], ["Ba", 0.5138, 0.2073, 0.7668], ["O", 0.7191, 0.5094, 0.9571], ["O", 0.4091, 0.6362, 0.651], ["O", 0.1382, 0.3487, 0.5048], ["Ba", 0.431, 0.4708, 0.8335], ["O", 0.652, 0.0508, 0.6709], ["Si", 0.7895, 0.9458, 0.8768], ["O", 0.2516, 0.5386, 0.7241], ["O", 0.8935, 0.4844, 0.7636], ["O", 0.3088, 0.327, 0.7862], ["Ba", 0.7833, 0.4499, 0.7013], ["O", 0.2244, 0.6766, 0.8436], ["Ba", 0.1662, 0.6515, 0.6569], ["Si", 0.0356, 0.3905, 0.6454], ["Ba", 0.3585, 0.321, 0.4735], ["Ba", 0.0693, 0.3218, 0.888], ["O", 0.9968, 0.3064, 0.6092], ["Ba", 0.4197, 0.4086, 0.672], ["Si", 0.1115, 0.6873, 0.8171], ["O", 0.2246, 0.2276, 0.4279], ["O", 0.9756, 0.0707, 0.6623], ["Si", 0.8828, 0.5716, 0.7981], ["O", 0.8569, 0.7134, 0.7864], ["O", 0.5933, 0.2683, 0.7022], ["O", 0.1987, 0.7079, 0.5934], ["O", 0.5791, 0.5297, 0.4242], ["O", 0.9984, 0.756, 0.4558], ["O", 0.8892, 0.8669, 0.9876], ["O", 0.0436, 0.7072, 0.9661], ["Ba", 0.1608, 0.0049, 0.7704], ["O", 0.9951, 0.539, 0.4877], ["O", 0.6613, 0.7438, 0.4112], ["Si", 0.0734, 0.4683, 0.519], ["O", 0.6149, 0.687, 0.4796], ["O", 0.3713, 0.3728, 0.9883], ["O", 0.0216, 0.5551, 0.4169], ["O", 0.2106, 0.776, 0.4264], ["O", 0.511, 0.7924, 0.6992], ["O", 0.7814, 0.5373, 0.8285], ["Si", 0.9121, 0.8407, 0.5405], ["Si", 0.9048, 0.8425, 0.8036], ["O", 0.6312, 0.1732, 0.5857], ["O", 0.5322, 0.231, 0.9591], ["Si", 0.6613, 0.7479, 0.5198], ["O", 0.8748, 0.3777, 0.397], ["O", 0.7299, 0.2692, 0.6448], ["O", 0.238, 0.0176, 0.956], ["O", 0.6482, 0.9824, 0.878], ["O", 0.008, 0.2037, 0.9551], ["O", 0.0393, 0.7647, 0.5417], ["O", 0.9272, 0.9387, 0.7719], ["O", 0.8097, 0.5995, 0.4465], ["O", 0.8107, 0.7543, 0.5198], ["O", 0.8646, 0.3519, 0.9873], ["Si", 0.1278, 0.623, 0.9385], ["Ba", 0.4249, 0.6017, 0.5799], ["O", 0.1629, 0.6883, 0.7749], ["Si", 0.5378, 0.6784, 0.6688], ["O", 0.9919, 0.3099, 0.6817], ["Ba", 0.0163, 0.1373, 0.4762], ["O", 0.6272, 0.7313, 0.6374], ["O", 0.1147, 0.2101, 0.812], ["Ba", 0.7259, 0.9313, 0.7292], ["O", 0.6003, 0.879, 0.5241], ["O", 0.6598, 0.0491, 0.7798], ["O", 0.6311, 0.4504, 0.8773]]}, "definitions": "The barrier for holes is the channel's valence edge less the insulator's, and that for electrons is the insulator's conduction edge less the channel's. By our own rule, the glass's valence edge passes over one filled level for every 20 anions, which in oxides usually puts it 0.2 to 0.7 eV under the highest, and with nitrogen can put it further. Its conduction edge passes over up to as many empty levels that are spread over fewer than ten atoms.", "run_times": ["r²SCAN and HSE06 on the channel's crystal in our DFT code (8 atoms): 40 s on 16 vCPUs (AMD EPYC).", "melt, quench and vibrations of the glass with PET-MAD, 6 runs (105 atoms): 1,019 to 1,570 s each on 4 vCPUs (AMD EPYC, Intel Xeon).", "r²SCAN relaxation of the glass in our DFT code, 6 runs (105 atoms): 133 to 418 s each on 16 vCPUs (AMD EPYC).", "levels of the glass in our DFT code, once with HSE06 and twice with dielectric-dependent PBE0, 6 runs (105 atoms): 228 to 705 s each on 16 vCPUs (AMD EPYC, Intel Xeon).", "melt and quench of the insulator on the channel with PET-MAD, 10 runs (224 atoms): 584 to 1,225 s each on 16 vCPUs (AMD EPYC, Intel Xeon).", "r²SCAN relaxation of the stack in our DFT code, 10 runs (224 atoms): 192 to 566 s each on 16 vCPUs (Intel Xeon)."]}